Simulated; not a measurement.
{"formula": "TiVCr", "space_group": "I4mm", "property": "electric field gradients and quadrupole couplings", "method": {"name": "r²SCAN", "program": "dft", "known_error": "In our tests on 74 crystals, none a known magnet or with a U, 83 quadrupole couplings lay typically 10% from the measured ones, but small ones can be far off, and in four salts with nearly degenerate d orbitals Fe's Mössbauer splittings were mostly 1.6 to 3 times too large."}, "notes": ["The gradients are for atoms at rest. Vzz is the tensor's principal value of largest size. A coupling is the size of eQVzz/h, for the isotope's tabulated quadrupole moment Q (Stone, IAEA, INDC(NDS)-0833, 2021).", "The gradients are those of the magnetic state, whose order, uneven filling of the orbitals or slight distortion can give a site a gradient or an asymmetry that the structure's symmetry forbids. Where it makes a site's atoms differ, the largest is given. An NQR line leaves out the hyperfine field of that order, which would split it.", "The remaining notes are on the crystal's structure and ground state.", "r²SCAN puts the magnetic metals Cr, Fe and Co too low in energy beside many of their compounds, so one that has been made can seem unstable, most of all where that element is among its competing phases.", "r²SCAN can give a metal moments that are too large, or that the real one lacks, and can choose the wrong order."], "caution": "Some of these results are doubtful; see the notes after them.", "values": {"sites": {"Ti": {"Vzz_1e21_V_per_m2": -1.36, "asymmetry": 0.0, "isotope": "49Ti", "quadrupole_coupling_size_MHz": 8.11, "highest_NQR_line_MHz": 1.74}, "V": {"Vzz_1e21_V_per_m2": 1.29, "asymmetry": 0.0, "Vzz_axis": "along c", "isotope": "51V", "quadrupole_coupling_size_MHz": 1.62, "highest_NQR_line_MHz": 0.348}, "Cr": {"Vzz_1e21_V_per_m2": 0.84, "asymmetry": 0.0, "isotope": "53Cr", "quadrupole_coupling_size_MHz": 3.06, "highest_NQR_line_MHz": 1.53}}}, "structure": {"cell": {"a": 3.052, "c": 9.322}, "sites": [["Ti", "2a", 0, 0, 0], ["V", "2a", 0, 0, 0.3139], ["Cr", "2a", 0, 0, 0.6747]], "relaxed_in": "r²SCAN", "starting_structure": "a calculated one from the Alexandria database"}, "ground_state": {"method": "r²SCAN", "program": "dft", "energy_above_hull_meV_per_atom": 60, "magnetic_order": "antiferromagnetic"}, "notes_on_the_results": {"notes": ["By Löwdin's projections, V's d orbitals hold 3.96 electrons, and dxy + dx²−y² − (dxz + dyz)/2 − dz² is 0.00, with z along the axis of Vzz. These counts move charge from anions to cations, so they compare only between sites with like neighbours, and to about 0.03 electron. A positive imbalance makes Vzz more positive, but uneven p orbitals, which aren't counted, often outweigh it.", "At Ti and Cr, a coarser mesh of k-points may change the gradient by up to a quarter, or by 0.04 × 10²¹ V/m² where it is small.", "The remaining notes are on the crystal's structure and ground state.", "The crystal's relaxation began in space group Cm with 3 atoms in the primitive cell, and ended within 0.03 Å of the higher symmetry of space group I4mm."]}, "run_times": {"this_property": ["r²SCAN single point with electric field gradients, 2 runs (6 atoms, spin-polarised): 59 s (4,332 k-points) and 64 s (2,250 k-points) on 16 vCPUs (Intel Xeon).", "r²SCAN single point (6 atoms, 1,014 k-points, spin-polarised): 95 s on 4 vCPUs (Intel Xeon).", "Together these used 39 vCPU-minutes."]}}